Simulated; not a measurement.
{"formula": "BaMg7Al5", "space_group": "Imm2", "property": "orbital make-up of the electronic states", "method": {"name": "r²SCAN, with Löwdin's projections of the states", "program": "our DFT code", "known_error": "In our tests on 61 crystals, our DFT code and VASP agreed within 0.05 eV on a centre and 1 point on a share nine times in ten, but another choice of orbitals often changes a share by 10 to 60% of itself, and typically moves a centre by 0.1 eV, or by 0.3 for an early metal's d and 0.7 for a metal's p."}, "notes": ["Our DFT code projects the states on free atoms' orbitals, made orthogonal by Löwdin's method, and our own script averages over energy, so counts and shares are approximate.", "A shell's centre is the mean energy of the middle 80% of its filled states, over all its element's atoms, and its marks are the means around their 10% and 90% points. Its count includes its share of the bonds, so a formally empty shell has one too.", "Energies are from the Fermi level, and states are counted down to −17 eV. A shell may have gaps between its marks, so its centre is a mean and needn't be a level. Weight in a distant band can pull a mark far out, and the centre too.", "Densities of states are of both spins, and are converged to about 5%, except beside narrow peaks and in dips. Those at the Fermi level are averaged over about 0.1 eV, so beside a steep edge they take in its tail.", "The empty d shell of Ba is projected on for the shares, and not for the counts.", "The d shell of Ba is wide enough to take in part of the neighbours' states, so its weight at the Fermi level can be too high.", "These states are calculated without spin–orbit coupling, which would split Ba 5p."], "caution": "Some of these results are doubtful; see the notes after them.", "values": {"filled_shells": {"Ba 5p": {"electrons_per_atom": 6.0, "centre_eV": -13.66, "lower_mark_eV": -13.7, "upper_mark_eV": -13.2}, "Al 3p": {"electrons_per_atom": 3.0, "centre_eV": -2.97, "lower_mark_eV": -6.3, "upper_mark_eV": -0.7}}, "states_at_the_fermi_level_per_eV_per_atom": 0.38, "mean_states_per_eV_per_atom_in_ranges_from_the_fermi_level": {"−1.5 to 0 eV": 0.39, "−0.3 to 0 eV": 0.38, "0 to 0.3 eV": 0.4, "0 to 1.5 eV": 0.43}, "shares_at_the_fermi_level_percent": {"Al 3p": 40, "Ba 5d": 11, "the rest": 50}, "states_at_the_fermi_level_per_eV_per_atom_of_its_element": {"Ba 5d": 0.53, "Al 3p": 0.39}}, "structure": {"cell": {"a": 5.663, "b": 10.002, "c": 10.031}, "sites": [["Ba", "2a", 0, 0, 0], ["Mg", "2a", 0, 0, 0.3485], ["Mg", "2a", 0, 0, 0.6427], ["Mg", "2b", 0, 0.5, 0.2704], ["Mg", "4d", 0, 0.2845, 0.497], ["Mg", "4d", 0, 0.3539, 0.9939], ["Al", "2b", 0, 0.5, 0.7217], ["Al", "8e", 0.2493, 0.2542, 0.7466]], "relaxed_in": "r²SCAN", "starting_structure": "a calculated one from the Alexandria database"}, "ground_state": {"method": "r²SCAN", "program": "our DFT code", "energy_above_hull_meV_per_atom": 22, "magnetic_order": "none"}, "notes_on_the_results": {"notes": ["Within 1.5 eV of the Fermi level the density of states, per eV and atom and averaged over about 0.1 eV, is highest (0.51) at +0.75 eV. Within 1.5 eV of the Fermi level it is lowest (0.31) at −0.30 eV.", "The rest of the states lies in shells that aren't named, such as most elements' outer s, or in no orbital, as between the atoms. At the Fermi level it is so large that the named shells are a poor description. Most metals' empty p shells aren't projected on, so their neighbours' counts and shares take in part of that weight."]}, "run_times": {"this_property": ["Our DFT code, r²SCAN single point with density of states, 2 runs (13 atoms, 7×7×7 k-mesh, 13×13×13 k-mesh for the density of states): 62 to 70 s each on 16 vCPUs (AMD EPYC).", "Of these, the runs added for the analysis of the shells (methods run: r²SCAN) used 19 vCPU-minutes.", "Of these, the runs added for the analysis of the Fermi level (methods run: r²SCAN) used 17 vCPU-minutes.", "A calculation may also rest on runs that weren't added for it."]}}